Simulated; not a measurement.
{"formula": "KBa4Bi3O", "space_group": "I4/mcm", "property": "orbital make-up of the electronic states", "method": {"name": "r²SCAN+rVV10, with Löwdin's projections of the states", "program": "our DFT code", "known_error": "In our tests on 61 crystals, our DFT code and VASP agreed within 0.05 eV on a centre and 1 point on a share nine times in ten, but another choice of orbitals often changes a share by 10 to 60% of itself, and typically moves a centre by 0.1 eV, or by 0.3 for an early metal's d and 0.7 for a metal's p."}, "notes": ["Our DFT code projects the states on free atoms' orbitals, made orthogonal by Löwdin's method, and our own script averages over energy, so counts and shares are approximate.", "A shell's centre is the mean energy of the middle 80% of its filled states, over all its element's atoms, and its marks are the means around their 10% and 90% points. Its count includes its share of the bonds, so a formally empty shell has one too.", "What a shell has below the lowest energy that is counted, as in the 2s bands of N, O and F, is left out, so its count can be short.", "Energies are from the valence-band top, and states are counted down to −12 eV, or −17 for K 3p, Ba 5p and Bi 6s. A shell may have gaps between its marks, so its centre is a mean and needn't be a level. Weight in a distant band can pull a mark far out, and the centre too.", "The shares of the highest filled and the lowest empty state are means over any states that are degenerate with them. Those within 0.3 eV can differ, since a flatter band nearby can outweigh that state.", "The rest of the states lies in shells that aren't named, such as most elements' outer s, or in no orbital, as between the atoms. Most metals' empty p shells aren't projected on, so their neighbours' counts and shares take in part of that weight.", "The empty d shell of Ba is projected on for the shares, and not for the counts.", "The d shell of Ba is wide enough to take in part of the neighbours' states, so its weight in the filled states can be too high.", "These states are calculated without spin–orbit coupling, which would split Ba 5p and Bi 6p.", "The remaining notes are on the crystal's structure and ground state.", "Without spin–orbit coupling, the gap in r²SCAN+rVV10 of a compound of Pb, Bi or Po can be far wider than the real one, as it is in PbTe and Bi₂Te₃.", "With spin–orbit coupling a gap in r²SCAN+rVV10 is usually too narrow, so it needn't be nearer the real one than the gap without."], "structure": {"cell": {"a": 8.984, "c": 16.712}, "sites": [["K", "4c", 0, 0, 0], ["Ba", "16l", 0.1563, 0.6563, 0.1555], ["Bi", "4a", 0, 0, 0.25], ["Bi", "8h", 0.3794, 0.8794, 0], ["O", "4b", 0, 0.5, 0.25]], "relaxed_in": "r²SCAN+rVV10", "starting_structure": "a measured one from the Crystallography Open Database"}, "values": {"filled_shells": {"K 3p": {"electrons_per_atom": 6.0, "centre_eV": -14.47, "lower_mark_eV": -14.5, "upper_mark_eV": -14.4}, "Ba 5p": {"electrons_per_atom": 5.9, "centre_eV": -13.26, "lower_mark_eV": -13.6, "upper_mark_eV": -12.7}, "Bi 6s": {"electrons_per_atom": 1.8, "centre_eV": -9.61, "lower_mark_eV": -10.7, "upper_mark_eV": -9.2}, "Bi 6p": {"electrons_per_atom": 4.5, "centre_eV": -1.02, "lower_mark_eV": -2.1, "upper_mark_eV": -0.3}, "O 2p": {"electrons_per_atom": 5.3, "centre_eV": -2.84, "lower_mark_eV": -2.9, "upper_mark_eV": -2.4}}, "shares_within_0.3_eV_of_the_valence_band_top_percent": {"Bi 6p": 78, "Ba 5d": 17, "the rest": 4}, "shares_within_0.3_eV_of_the_conduction_band_bottom_percent": {"Bi 6p": 45, "Ba 5d": 38, "Bi 6s": 4, "the rest": 13}, "shares_of_the_highest_filled_state_percent": {"Bi 6p": 80, "Ba 5d": 16, "the rest": 3}, "shares_of_the_lowest_empty_state_percent": {"Bi 6p": 42, "Ba 5d": 36, "Bi 6s": 5, "the rest": 16}}, "ground_state": {"method": "r²SCAN+rVV10", "program": "our DFT code", "energy_above_hull_meV_per_atom": 0, "magnetic_order": "none"}, "notes_on_the_results": {"notes": ["The highest energy at which K 3p holds most of the states is −14.44 eV, and the next band begins 0.55 eV above that. The highest energy at which Ba 5p holds most of the states is −12.49 eV, and the next band begins 1.90 eV above that."]}, "run_times": {"this_property": ["Our DFT code, r²SCAN+rVV10 single point with density of states, 2 runs (18 atoms, 4×4×4 k-mesh, 7×7×7 k-mesh for the density of states): 51 to 59 s each on 16 vCPUs (AMD EPYC).", "Of these, the runs added for the analysis of the shells (methods run: r²SCAN+rVV10) used 14 vCPU-minutes.", "Of these, the runs added for the analysis of the band edges (methods run: r²SCAN+rVV10) used 16 vCPU-minutes.", "A calculation may also rest on runs that weren't added for it."]}}